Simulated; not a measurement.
{"formula": "La2NiCuCd4", "space_group": "Amm2", "property": "electric field gradients and quadrupole couplings", "method": {"name": "r²SCAN", "program": "our DFT code", "known_error": "In our tests on 74 crystals, 83 quadrupole couplings of various elements lay typically 10% from the measured ones, and within 25% four times in five, though small ones can be far off."}, "notes": ["The gradients are for atoms at rest. Vzz is the tensor's principal value of largest size. A coupling is the size of eQVzz/h, for the isotope's tabulated quadrupole moment Q (Stone, IAEA, INDC(NDS)-0833, 2021). A site's number counts its element's sites in the structure's order.", "The gradient at Ni is less sure than the known error says. In our repeats of gradients over 0.3 × 10²¹ V/m² that passed our other checks, our DFT code's and VASP's sizes differed by over a quarter at 17 of 48 sites of Ni and 12 of 44 of Ir, against 4% of all others."], "values": {"sites": {"La1": {"Vzz_1e21_V_per_m2": -4.52, "asymmetry": 0.28, "isotope": "139La", "quadrupole_coupling_size_MHz": 22.5, "highest_NQR_line_MHz": 4.79}, "La2": {"Vzz_1e21_V_per_m2": -5.26, "asymmetry": 0.56, "isotope": "139La", "quadrupole_coupling_size_MHz": 26.2, "highest_NQR_line_MHz": 5.43}, "Ni": {"Vzz_1e21_V_per_m2": 9.1, "asymmetry": 0.19, "isotope": "61Ni", "quadrupole_coupling_size_MHz": 35.6, "highest_NQR_line_MHz": 17.9}, "Cu": {"Vzz_1e21_V_per_m2": 7.59, "asymmetry": 0.15, "Vzz_axis": "along c (towards a neighbouring La)", "isotope": "63Cu", "quadrupole_coupling_size_MHz": 40.4, "highest_NQR_line_MHz": 20.3}, "Cd1": {"Vzz_1e21_V_per_m2": 3.98, "asymmetry": 0.58}, "Cd2": {"Vzz_1e21_V_per_m2": -3.04, "asymmetry": 0.42}}}, "structure": {"cell": {"a": 8.025, "b": 4.431, "c": 9.91}, "sites": [["La", "2a", 0, 0, 0], ["La", "2b", 0.5, 0, 0.1146], ["Ni", "2a", 0, 0, 0.2661], ["Cu", "2b", 0.5, 0, 0.8264], ["Cd", "4c", 0.1947, 0, 0.7048], ["Cd", "4c", 0.2998, 0, 0.4041]], "relaxed_in": "r²SCAN", "starting_structure": "a calculated one from the Open Quantum Materials Database"}, "ground_state": {"method": "r²SCAN", "program": "our DFT code", "energy_above_hull_meV_per_atom": 2, "magnetic_order": "none"}, "notes_on_the_results": {"notes": ["By Löwdin's projections, Cu's d orbitals hold 9.76 electrons, and dxy + dx²−y² − (dxz + dyz)/2 − dz² is +0.03, with z along the axis of Vzz. These counts move charge from anions to cations, so they compare only between sites with like neighbours, and to about 0.03 electron. A positive imbalance makes Vzz more positive, but uneven p orbitals, which aren't counted, often outweigh it.", "At La1, La2, Ni, Cd1 and Cd2, a coarser mesh of k-points may change the gradient by up to a quarter, or by 0.04 × 10²¹ V/m² where it is small."]}, "run_times": {"this_property": ["Our DFT code, r²SCAN single point with electric field gradients, 2 runs (8 atoms): 40 s (1,024 k-points) and 2.0 min (2,400 k-points) on 16 vCPUs (Intel Xeon).", "Our DFT code, r²SCAN single point (8 atoms, 540 k-points): 93 s on 4 vCPUs (Intel Xeon).", "Together these used 48 vCPU-minutes."]}}